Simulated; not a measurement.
{"series": "Guests making the same hops into vacancies of amorphous W₄N, in which only the guest changes", "guest": "Ru", "host": "amorphous W₄N", "what": "One Ru atom on a site of W, hopping into a vacancy of that site's element beside it. A real glass needn't diffuse by vacancies, which can close up, above all when it's warm.", "method": "Plane-wave PAW DFT in our DFT code, in neutral cells at the host's own lattice, with a Gaussian smearing of 0.1 eV and no vibrational terms. r²SCAN relaxed the atoms to about 0.025 eV/Å, and ran climbing-image elastic bands to 0.06, at the one k-point (¼, ¼, ¼) and without the program's default test that a top has only one unstable direction. Its energies are single points with a search for lower electronic states, on a shifted 2×2×2 mesh, with a smooth cutoff centred on 510 eV, and are extrapolated to no smearing. PBEsol and RPBE have the same structures, scaled to the host's volume in that functional, with no relaxation or search of their own, so a very low barrier can come out negative. They start from r²SCAN's state, or for a foreign guest from V to Ni afresh, with a moment on it.", "search": "The learned potential PET-MAD-S 1.6 tried 24 random vacancies, each with up to three of its nearest like atoms. 24 stayed open at both ends of a hop with a barrier, and each took its easiest such hop. r²SCAN ran 12 of them for the host's own atom, and these are among those that it confirmed. So they aren't a fair sample of all its sites, and probably favour that atom over a guest. A guest starts from that atom's band. The potential also relaxed three bowed paths for it, and r²SCAN ran the lowest that went another way, if that was about as low. Other neighbours' hops, and the vacancy's way back round the guest, weren't tried.", "definitions": "The substitution energy is that of exchanging a host atom for the guest, with both elements as reservoirs. It and the binding count from any lower state to which the host relaxed once its atom was put back (host_settled_by_eV). A vacancy's formation energy is against its own element too. The binding is positive where the guest makes the vacancy cheaper to form. The barrier is the path's top over its start. The activation over the host's own atom is the guest's barrier, less that atom's on the same hop and less the binding. An element's reference is its crystal, relaxed in each functional: hexagonal close-packed Ru; body-centred cubic W. A rate is (kT/h) exp(−barrier/kT), with that prefactor assumed, for a guest that is already at the start. It ignores the hop back, and so is no rate of diffusion. Neighbours lie within 0.45 Å of the sum of the two covalent radii. Charges and volumes are Bader's, and are null where the program warned of unstable basins at or beside the guest, and for Be, whose charges proved erratic. Moments are Hirshfeld's, and in a host that is otherwise no magnet a small one on the cell alone may be an artefact. atoms_near lists those within 3.6 Å of the guest, by their x, y and z from it in Å. band is at the one k-point, and gives each image's distance of the guest from its start in Å, and its energy in eV. Of the other bands, an unfinished one was usually stopped as too high, so its top is no saddle, and one to no well ends under 0.05 eV below its top. band's_warnings are the program's own codes. estimated_change_at_a_relaxed_volume_eV comes from the pressures and the bulk modulus, and isn't included in any value.", "lab_check": "This sort of host hasn't been checked. In metallic glasses, changes between guests in the main method's mean activation over the host's own atom missed those in measured activation energies of diffusion by 105% of their size.", "known_errors": "Sites differ, and one guest's barriers in one host scatter by a median 60% of their mean. A missed path leaves a barrier too high. Twice as many bowed paths from another seed moved 48 barriers by a mean of 0.000 eV (0.0% of their mean size). Going from the one k-point to the mesh moved 1309 barriers of voids and vacancies by a mean of 0.05 eV (5% of their mean size), and a 3×3×3 mesh then moved 16 voids' barriers by a mean of 0.02 eV (1% of their mean size). VASP's r²SCAN, on the same structures, differed from 23 barriers by a mean of 0.005 eV (0.5% of their mean size). The test of a top's order left 13 voids' barriers unchanged, 12 of them in metallic glasses. Three more, in trial cells of nitrides, gave no comparison, as the repeat found a lower start. No larger cell was tried.", "the_host": {"cells": "3 periodic cells with no surface, chosen from four or five for a low energy and no strong Bragg peak, though so small a cell can be partly ordered or demixed. Learned potentials quenched them from the melt (NEP89, under 1 GPa, at about 200 and 600 K/ps; PET-MAD-S 1.6 at about 1000 K/ps), with springs to keep hot anions from pairing. The learned PET-MAD-S 1.6 annealed each briefly and kept whichever of 550 or more local disturbances, swaps of unlike atoms among them, lowered it, and r²SCAN relaxed it to about zero stress. Such a glass can still settle further, and a deposited film can be more porous, less pure or crystalline.", "atoms_in_a_cell": {"N": 20, "W": 80}, "in_r²SCAN_without_spin": {"density_g_cm3": 17.42, "one_cell's_rough_bulk_modulus_GPa": 300, "states_at_the_Fermi_level_per_eV_and_atom": 0.53, "mean_Bader_charges_e": {"N": -1.56, "W": 0.39}}}, "over_the_hops": {"on_W_sites": {"substitution_energy_eV": {"count": 4, "mean": {"r²SCAN": -0.16, "PBEsol": -0.14, "RPBE": -0.12}, "r²SCAN's_range": [-0.44, 0.34], "r²SCAN's_standard_error": 0.18, "methods'_agreement_beyond_0.05_eV": {"on_each_member's_sign": {"agree": 4, "disagree": 0}, "on_each_pair's_order": {"agree": 5, "disagree": 1}}}, "binding_to_the_vacancy_eV": {"count": 4, "mean": {"r²SCAN": -0.07, "PBEsol": -0.1, "RPBE": -0.05}, "r²SCAN's_range": [-0.3, 0.24], "r²SCAN's_standard_error": 0.13, "methods'_agreement_beyond_0.05_eV": {"on_each_member's_sign": {"agree": 3, "disagree": 0, "too_close_to_tell": 1}, "on_each_pair's_order": {"agree": 5, "disagree": 0, "too_close_to_tell": 1}}}, "barrier_eV": {"count": 4, "mean": {"r²SCAN": 0.78, "PBEsol": 0.69, "RPBE": 0.7}, "r²SCAN's_range": [0.25, 1.78], "r²SCAN's_standard_error": 0.34, "methods'_agreement_beyond_0.05_eV": {"on_each_member's_sign": {"agree": 4, "disagree": 0}, "on_each_pair's_order": {"agree": 6, "disagree": 0}}}, "activation_over_the_host's_own_atom_eV": {"count": 4, "mean": {"r²SCAN": 0.04, "PBEsol": 0.12, "RPBE": 0.01}, "r²SCAN's_range": [-0.49, 0.54], "r²SCAN's_standard_error": 0.22, "methods'_agreement_beyond_0.05_eV": {"on_each_member's_sign": {"agree": 3, "disagree": 1}, "on_each_pair's_order": {"agree": 6, "disagree": 0}}}}}, "hops": [{"hop": 1, "cell": 1, "between_sites_of": "W", "barrier_eV": {"r²SCAN": 1.78, "PBEsol": 1.7, "RPBE": 1.64}, "end_over_start_eV": {"r²SCAN": -0.62, "PBEsol": -0.63, "RPBE": -0.61}, "substitution_energy_eV": {"r²SCAN": -0.14, "PBEsol": -0.16, "RPBE": -0.14}, "binding_to_the_vacancy_eV": {"r²SCAN": 0.06, "PBEsol": 0.04, "RPBE": 0.05}, "activation_over_the_host's_own_atom_eV": {"r²SCAN": 0.23, "PBEsol": 0.29, "RPBE": 0.19}, "barrier_of_the_host's_own_atom_eV": {"r²SCAN": 1.49, "PBEsol": 1.36, "RPBE": 1.4}, "vacancy's_formation_energy_with_no_guest_eV": {"r²SCAN": 2.78, "PBEsol": 2.84, "RPBE": 2.61}, "log10_of_the_hop's_rate_per_s": {"100 °C": {"r²SCAN": -11.1, "PBEsol": -10.0, "RPBE": -9.2, "spread": 1.9}, "400 °C": {"r²SCAN": -0.2, "PBEsol": 0.4, "RPBE": 0.9, "spread": 1.1}}, "in_r²SCAN": {"with_no_vacancy": {"distance_from_the_site_Å": 0.0, "neighbours": {"W": {"count": 12, "shortest_Å": 2.57, "mean_Å": 2.8}}, "charge_e": -0.8, "volume_Å³": 15.9, "moment_μB": 0.0}, "at_the_start": {"neighbours": {"W": {"count": 11, "shortest_Å": 2.51, "mean_Å": 2.79}}, "charge_e": -0.78, "volume_Å³": 16.9, "moment_μB": 0.0, "atoms_near": "W -1.51 -1.36 1.46; W 2.51 0.28 0.62; W -0.81 -0.04 -2.56; W 1.37 1.66 -1.62; W -1.08 2.35 -0.79; W 1.82 -1.41 -1.53; W 0.33 0.33 2.74; W -0.79 -2.46 -1.19; W -2.85 -0.20 -0.62; W 0.96 2.59 1.20; W 1.61 -1.92 1.93"}, "at_the_top": {"neighbours": {"W": {"count": 10, "shortest_Å": 2.54, "mean_Å": 2.9}}, "charge_e": -0.5, "volume_Å³": 17.8, "moment_μB": 0.0, "atoms_near": "W -0.33 1.97 -1.58; W -0.86 -2.22 1.00; W 1.66 1.89 0.83; W -2.24 -1.08 -1.16; W 1.24 -0.52 2.40; W 1.99 0.80 -1.96; W -0.12 -0.82 -2.89; W 2.98 -0.52 0.19; W -0.80 3.17 0.94; W -3.06 1.52 -0.29"}, "moving_most_across_the_top": "the guest", "at_the_end": {"neighbours": {"W": {"count": 11, "shortest_Å": 2.57, "mean_Å": 2.77}}, "charge_e": -0.9, "volume_Å³": 16.9, "moment_μB": 0.0}, "jump_Å": 2.55, "neighbours_left_behind": 6, "other_atoms_that_moved_over_1_Å": [], "band": [[0.0, 0.0], [0.0, 0.06], [0.5, 0.76], [1.1, 1.64], [1.8, 0.82], [2.3, -0.22], [2.5, -0.62]], "moved_with_spin": false, "rise_in_the_cell's_pressure_from_start_to_top_GPa": -0.15, "estimated_change_at_a_relaxed_volume_eV": {"barrier": -0.01}}}, {"hop": 2, "cell": 1, "between_sites_of": "W", "barrier_eV": {"r²SCAN": 0.46, "PBEsol": 0.32, "RPBE": 0.38}, "end_over_start_eV": {"r²SCAN": -1.3, "PBEsol": -1.33, "RPBE": -1.35}, "substitution_energy_eV": {"r²SCAN": 0.34, "PBEsol": 0.38, "RPBE": 0.33}, "binding_to_the_vacancy_eV": {"r²SCAN": 0.24, "PBEsol": 0.16, "RPBE": 0.21}, "activation_over_the_host's_own_atom_eV": {"r²SCAN": -0.49, "PBEsol": -0.38, "RPBE": -0.47}, "barrier_of_the_host's_own_atom_eV": {"r²SCAN": 0.72, "PBEsol": 0.54, "RPBE": 0.64}, "vacancy's_formation_energy_with_no_guest_eV": {"r²SCAN": 2.78, "PBEsol": 2.98, "RPBE": 2.64}, "log10_of_the_hop's_rate_per_s": {"100 °C": {"r²SCAN": 6.7, "PBEsol": 8.6, "RPBE": 7.7, "spread": 1.9}, "400 °C": {"r²SCAN": 9.7, "PBEsol": 10.7, "RPBE": 10.3, "spread": 1.0}}, "in_r²SCAN": {"with_no_vacancy": {"distance_from_the_site_Å": 0.0, "neighbours": {"N": {"count": 2, "shortest_Å": 2.08, "mean_Å": 2.12}, "W": {"count": 12, "shortest_Å": 2.61, "mean_Å": 2.95}}, "charge_e": -0.24, "volume_Å³": 15.7, "moment_μB": 0.0}, "at_the_start": {"neighbours": {"N": {"count": 2, "shortest_Å": 2.11, "mean_Å": 2.12}, "W": {"count": 11, "shortest_Å": 2.63, "mean_Å": 2.97}}, "charge_e": -0.19, "volume_Å³": 16.6, "moment_μB": 0.0, "atoms_near": "N 0.45 -2.02 -0.42; N 1.13 1.00 -1.50; W -0.49 0.35 2.56; W -0.47 2.31 -1.18; W -1.69 -2.09 0.01; W 0.79 2.37 1.29; W 0.45 -2.20 1.74; W -2.43 0.14 -1.50; W 0.17 0.11 -3.07; W -2.30 1.85 0.97; W 2.49 -2.01 -0.28; W -0.70 -2.17 -2.39; W 3.00 0.36 -1.67"}, "at_the_top": {"neighbours": {"N": {"count": 2, "shortest_Å": 2.13, "mean_Å": 2.33}, "W": {"count": 8, "shortest_Å": 2.47, "mean_Å": 2.92}}, "charge_e": -0.24, "volume_Å³": 17.9, "moment_μB": 0.0, "atoms_near": "N 0.43 0.73 -1.96; W 0.21 2.31 0.85; N -0.38 -2.39 -0.76; W -1.32 0.08 2.21; W -1.17 1.94 -1.60; W -0.28 -2.53 1.34; W 1.72 -2.33 -0.68; W 2.25 0.04 -2.05; W -2.42 -1.93 -0.17; W -3.13 1.48 0.51; W -0.54 -0.21 -3.51; W 0.93 -0.85 3.37"}, "moving_most_across_the_top": "the guest", "at_the_end": {"neighbours": {"W": {"count": 12, "shortest_Å": 2.59, "mean_Å": 2.91}}, "charge_e": -0.64, "volume_Å³": 17.9, "moment_μB": 0.0}, "jump_Å": 2.78, "neighbours_left_behind": 8, "other_atoms_that_moved_over_1_Å": [], "band": [[0.0, 0.0], [0.1, 0.07], [0.3, 0.02], [0.9, 0.4], [1.3, 0.11], [1.9, -0.42], [2.3, -0.84], [2.7, -1.25], [2.8, -1.36], [2.8, -1.31], [2.8, -1.34]], "moved_with_spin": false, "rise_in_the_cell's_pressure_from_start_to_top_GPa": -0.71, "estimated_change_at_a_relaxed_volume_eV": {"barrier": -0.04}}}, {"hop": 3, "cell": 2, "between_sites_of": "W", "barrier_eV": {"r²SCAN": 0.63, "PBEsol": 0.49, "RPBE": 0.58}, "end_over_start_eV": {"r²SCAN": -0.37, "PBEsol": -0.44, "RPBE": -0.36}, "substitution_energy_eV": {"r²SCAN": -0.44, "PBEsol": -0.34, "RPBE": -0.36}, "binding_to_the_vacancy_eV": {"r²SCAN": -0.3, "PBEsol": -0.28, "RPBE": -0.25}, "activation_over_the_host's_own_atom_eV": {"r²SCAN": 0.54, "PBEsol": 0.47, "RPBE": 0.46}, "barrier_of_the_host's_own_atom_eV": {"r²SCAN": 0.39, "PBEsol": 0.3, "RPBE": 0.37}, "vacancy's_formation_energy_with_no_guest_eV": {"r²SCAN": 1.91, "PBEsol": 2.06, "RPBE": 1.84}, "log10_of_the_hop's_rate_per_s": {"100 °C": {"r²SCAN": 4.4, "PBEsol": 6.3, "RPBE": 5.1, "spread": 1.9}, "400 °C": {"r²SCAN": 8.4, "PBEsol": 9.5, "RPBE": 8.8, "spread": 1.1}}, "in_r²SCAN": {"with_no_vacancy": {"distance_from_the_site_Å": 0.0, "neighbours": {"W": {"count": 11, "shortest_Å": 2.5, "mean_Å": 2.82}}, "charge_e": -0.74, "volume_Å³": 16.8, "moment_μB": 0.0}, "at_the_start": {"neighbours": {"W": {"count": 10, "shortest_Å": 2.6, "mean_Å": 2.84}}, "charge_e": -0.64, "volume_Å³": 18.8, "moment_μB": 0.0, "atoms_near": "W -0.18 -2.11 -1.50; W 0.88 -0.48 2.51; W 1.44 2.14 0.93; W -1.42 -2.08 1.16; W -1.00 0.80 -2.49; W 1.82 1.40 -1.66; W 1.43 -2.45 0.74; W -2.73 -0.78 -0.76; W -0.81 2.76 -0.86; W 2.98 -0.13 0.47; N 2.73 -1.84 -0.67"}, "at_the_top": {"neighbours": {"W": {"count": 14, "shortest_Å": 2.54, "mean_Å": 3.11}}, "charge_e": -0.48, "volume_Å³": 18.3, "moment_μB": 0.0, "atoms_near": "W 1.33 -1.08 1.87; W 2.00 1.69 0.21; W -0.36 2.27 -1.63; W 0.52 -1.92 -2.00; W -0.93 -2.67 0.44; W -2.22 -1.30 -1.50; W -0.34 3.03 0.84; W 2.24 0.83 -2.32; W -0.52 0.34 -3.29; W -1.67 1.02 2.77; W -2.71 2.03 0.43; W 1.11 1.66 2.77; W -3.10 -0.73 1.23; N -3.37 0.27 -0.53; W 3.38 -0.71 -0.29; W 1.83 -3.05 0.14"}, "moving_most_across_the_top": "the guest", "at_the_end": {"neighbours": {"W": {"count": 13, "shortest_Å": 2.55, "mean_Å": 2.96}}, "charge_e": -0.63, "volume_Å³": 17.5, "moment_μB": 0.0}, "jump_Å": 1.97, "neighbours_left_behind": 4, "other_atoms_that_moved_over_1_Å": ["W 1.1"], "band": [[0.0, 0.0], [0.0, -0.01], [0.4, 0.34], [1.0, 0.54], [1.6, 0.13], [1.9, -0.31], [2.0, -0.37]], "band's_warnings": ["neb_end_point"], "moved_with_spin": false, "rise_in_the_cell's_pressure_from_start_to_top_GPa": -0.98, "estimated_change_at_a_relaxed_volume_eV": {"barrier": -0.07}}}, {"hop": 4, "cell": 3, "between_sites_of": "W", "barrier_eV": {"r²SCAN": 0.25, "PBEsol": 0.24, "RPBE": 0.19}, "end_over_start_eV": {"r²SCAN": -0.41, "PBEsol": -0.45, "RPBE": -0.41}, "substitution_energy_eV": {"r²SCAN": -0.38, "PBEsol": -0.44, "RPBE": -0.32}, "binding_to_the_vacancy_eV": {"r²SCAN": -0.27, "PBEsol": -0.33, "RPBE": -0.22}, "activation_over_the_host's_own_atom_eV": {"r²SCAN": -0.09, "PBEsol": 0.08, "RPBE": -0.14}, "barrier_of_the_host's_own_atom_eV": {"r²SCAN": 0.61, "PBEsol": 0.49, "RPBE": 0.56}, "vacancy's_formation_energy_with_no_guest_eV": {"r²SCAN": 2.11, "PBEsol": 2.2, "RPBE": 1.99}, "log10_of_the_hop's_rate_per_s": {"100 °C": {"r²SCAN": 9.5, "PBEsol": 9.6, "RPBE": 10.3, "spread": 0.8}, "400 °C": {"r²SCAN": 11.3, "PBEsol": 11.3, "RPBE": 11.7, "spread": 0.4}}, "in_r²SCAN": {"with_no_vacancy": {"distance_from_the_site_Å": 0.3, "neighbours": {"N": {"count": 1, "shortest_Å": 2.23, "mean_Å": 2.23}, "W": {"count": 10, "shortest_Å": 2.51, "mean_Å": 2.91}}, "charge_e": -0.66, "volume_Å³": 18.0, "moment_μB": 0.0}, "at_the_start": {"neighbours": {"N": {"count": 1, "shortest_Å": 2.03, "mean_Å": 2.03}, "W": {"count": 9, "shortest_Å": 2.68, "mean_Å": 2.95}}, "charge_e": -0.42, "volume_Å³": 19.9, "moment_μB": 0.0, "atoms_near": "N 1.56 -1.04 0.78; W 0.00 -2.44 1.09; W -1.92 0.21 1.86; W 0.07 -0.34 -2.69; W 0.59 2.15 1.74; W 2.41 -0.77 -1.28; W 2.65 0.65 0.92; W 1.51 2.18 -1.15; W -2.19 -1.56 -2.28; W -3.09 -1.70 0.22"}, "at_the_top": {"neighbours": {"N": {"count": 1, "shortest_Å": 2.54, "mean_Å": 2.54}, "W": {"count": 9, "shortest_Å": 2.61, "mean_Å": 2.94}}, "charge_e": -0.52, "volume_Å³": 20.5, "moment_μB": 0.7, "cell's_moment_μB": 0.8, "moment's_size_in_each_method_μB": {"r²SCAN": 0.7, "PBEsol": 0.0, "RPBE": 0.0}, "atoms_near": "N 1.99 -1.18 1.04; W -1.77 0.19 1.91; W 0.27 -2.39 1.15; W 0.23 -0.33 -2.64; W 2.48 -0.78 -1.13; W 0.78 2.12 1.79; W 1.69 2.13 -1.08; W 2.84 0.66 1.00; W -2.89 -1.73 0.27; W -1.98 -1.58 -2.23"}, "moving_most_across_the_top": "the guest", "at_the_end": {"neighbours": {"N": {"count": 1, "shortest_Å": 2.15, "mean_Å": 2.15}, "W": {"count": 11, "shortest_Å": 2.73, "mean_Å": 2.96}}, "charge_e": -0.39, "volume_Å³": 19.1, "moment_μB": 0.0}, "jump_Å": 2.31, "neighbours_left_behind": 6, "other_atoms_that_moved_over_1_Å": [], "band": [[0.0, 0.0], [0.2, 0.24], [0.6, 0.06], [0.9, -0.09], [1.2, -0.02], [1.9, 0.0], [2.2, -0.07], [2.3, -0.14], [2.3, -0.37]], "moved_with_spin": false, "rise_in_the_cell's_pressure_from_start_to_top_GPa": 0.06, "estimated_change_at_a_relaxed_volume_eV": {"barrier": 0.0}}}], "run_times": ["r²SCAN relaxations and elastic bands in our DFT code, for a hop into a vacancy, 7 runs (99 atoms): 30 to 52 s each on one H200.", "searches for lower electronic states, and single points in r²SCAN, PBEsol and RPBE, in our DFT code, 15 runs (99 to 100 atoms): 28 to 94 s each on one H200.", "a search for paths on the learned potential PET-MAD-S 1.6, 4 runs (99 atoms): 383 to 519 s each on 4 vCPUs (Intel Xeon).", "r²SCAN relaxations in our DFT code, of a guest on the host's site, 4 runs (100 atoms): 121 to 628 s each on 8 vCPUs (AMD EPYC, Intel Xeon).", "r²SCAN relaxations and elastic bands in our DFT code, for a hop into a vacancy (99 atoms): 34 s on one H100.", "r²SCAN relaxation of an element's crystal in our DFT code, 2 runs (1 to 2 atoms): 9 to 12 s each on 8 vCPUs (AMD EPYC).", "PBEsol relaxation of an element's crystal in our DFT code, 2 runs (1 to 2 atoms): 7 to 9 s each on 8 vCPUs (AMD EPYC).", "RPBE relaxation of an element's crystal in our DFT code, 2 runs (1 to 2 atoms): 8 s each on 8 vCPUs (AMD EPYC)."]}